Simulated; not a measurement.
{"formula": "CaNb(BO3)2", "space_group": "R-3", "property": "effective masses", "method": {"name": "r²SCAN without spin–orbit coupling or phonons, as the bare bands' conductivity masses, averaged over each edge's carriers at 300 K", "program": "The DFT code and BoltzTraP2 26.3.1"}, "notes": ["A carrier's mass is the harmonic mean over directions.", "The distance to the next band is the least at one k-point, among the states within 0.1 eV of the edge.", "The masses are averaged over magnetic domains.", "A density-of-states mass is that of one band with both spins which would hold as many carriers.", "The moments are held in their order, which a real crystal may have lost at 300 K. Another order, even of nearly the same energy, can halve or double a heavy mass.", "Coordinates of k are in the reciprocal axes of the conventional cell.", "The remaining notes are on the crystal's structure and ground state.", "r²SCAN can choose the wrong magnetic order, or give one to a crystal that really has none."], "caution": "Some of these results are doubtful; see the notes after them.", "structure": {"cell": {"a": 4.891, "c": 16.04}, "sites": [["Ca", "3a", 0, 0, 0], ["Nb", "3b", 0, 0, 0.5], ["B", "6c", 0, 0, 0.2421], ["O", "18f", 0.0348, 0.2971, 0.2431]], "relaxed_in": "r²SCAN", "starting_structure": "a calculated one from the Open Quantum Materials Database"}, "values": {"electron_mass_mₑ": 11, "electron_masses_by_direction_mₑ": {"in the ab plane": 9.1, "along c": 20}, "electron_density_of_states_mass_mₑ": 9.0, "effective_density_of_conduction_states_at_300_K_per_cm3": 6.8e+20, "conduction_bottom_at": "Γ", "distance_to_the_next_conduction_band_of_its_spin_eV": 0.04, "distance_to_the_conduction_bottom_of_the_other_spin_eV": 0.38, "hole_mass_mₑ": 13, "hole_masses_by_direction_mₑ": {"in the ab plane": 15, "along c": 10}, "hole_density_of_states_mass_mₑ": 10, "effective_density_of_valence_states_at_300_K_per_cm3": 8.3e+20, "valence_top_at": "near k = (0.24, 0, 0.99)", "distance_to_the_next_valence_band_of_its_spin_eV": "over 3", "distance_to_the_valence_top_of_the_other_spin_eV": "over 3"}, "ground_state": {"method": "r²SCAN", "program": "dft", "energy_above_hull_meV_per_atom": 64, "magnetic_order": "ferromagnetic", "kind_of_order_is_decided_in_this_method": false}, "notes_on_the_results": {"notes": ["Holes, whose edge lies at a point near k = (0.24, 0, 0.99): 14.8 mₑ in the ab plane and 10.4 along c, with a harmonic mean of 13.0. Their density-of-states mass, that of one band with both spins which would hold as many carriers as all their valleys do, is 10.3 mₑ. At the edge's own wavevector, the next band of its spin lies 3.73 eV lower. Among the states within 0.1 eV of the edge, that vertical distance falls to about 3.38 eV. The other spin's edge lies about 3.35 eV lower.", "HSE06 puts the conduction bottom at zone-boundary point k = (0, 0.5, 1), so the electrons' masses may differ from these.", "The gap of these bands, 0.69 eV, is well under HSE06's, 2.06, so their edges may be other states than the real ones, or have other shapes.", "The remaining notes are on the crystal's structure and ground state.", "The magnetic order is undecided, since the lowest states are too close to rank with confidence.", "A distortion to a lower symmetry strains the crystal by up to 1.9% and shifts atoms by up to 0.03 Å, which is averaged out in the structure that is given.", "Without a U, the gap in r²SCAN of a compound with moments on an open d shell can be several times too narrow."], "on_the_method": {"known_error": "We have no test on magnets or on bands as narrow as its electrons' and holes', whose masses depend strongly on the functional, and whose real carriers often hop as small polarons."}}, "run_times": {"this_property": ["r²SCAN single point with band energies, 5 runs (10 atoms, 378 k-points, spin-polarised): from 12 s (bands at 1 k-point) to 21 s (bands at 284 k-points) on 16 vCPUs (AMD EPYC), summing to 83 s.", "BoltzTraP2, band interpolation and Boltzmann transport (10 atoms, 4 bands, 553 irreducible k-points): 6 s on 4 vCPUs (Intel Xeon).", "Together these used 23 vCPU-minutes."]}}